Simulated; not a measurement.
{"defect": "interstitial H", "place": "2.8 Å into the amorphous SiO₂ from interface 3, the second interface of SiO₂ with HfO₂", "stack": "HfO₂/SiO₂ on Si(001)", "series": ["interstitial H in a stack of HfO₂/SiO₂ on Si(001), by its depth at interface 3, the second interface of SiO₂ with HfO₂"], "model": "The clean cell has 289 atoms and is 10.9 × 10.9 Å in the plane. It repeats 16 Å of Si, 6 Å of amorphous SiO₂, 10 Å of amorphous HfO₂ and 6 Å of amorphous SiO₂, with no vacuum. The cell is a periodic stack of 16 Å of Si(001), at its own r²SCAN lattice in the plane, and 10 Å of amorphous HfO₂, of about 9.5 g/cm³, with 6 Å of amorphous SiO₂ between them on each side. The channel's two faces have 24 Si–O and 4 Si–H bonds, and 2 Si–Si between their own atoms. The film has just enough oxygen to close every shell. The learned potentials NEP89 and PET-MAD melted the film and cooled it over about 160 ps, with restraints that kept the faces' chosen bonds, the layers and a small dipole, and kept it from crystallising. It was chosen from several such quenches for a clean gap and a weak field in the channel, in r²SCAN. r²SCAN made and undid 24 defects in it, to let it settle, and relaxed its atoms and its period. A real interface has many local structures, and this is only one model.", "method": "Plane-wave PAW DFT in our DFT code, with waves that fade out about a cutoff of 510 eV and end at 561, the one k-point (¼, ¼, ¼) and 0.01 eV of Gaussian smearing. The meta-GGA r²SCAN and the screened hybrid HSE06 each relaxed all the atoms, at a fixed lattice. The learned potential PET-MAD, which knows no charge, relaxed 70 starts near this site and proposed 25 forms. Rough neutral single points, and then the relaxed states' orbitals, suggested which charges could be stable with the Fermi level between about -1.6 and 2.7 eV on HSE06's scale below. No charge past ±4 was tried, nor past ±2 in a cell that differs from the clean one only by an O atom or an added H. r²SCAN relaxed the likeliest forms, and some that were built by rule, with the charge +1, 0 or −1. In each charge that it held, it also relaxed any new form among the lowest two that another learned potential found from those forms and 32 or more distortions. That search had two rounds, whose starts and forms are counted together, repeats included. The second had more and other distortions, and handed up to twice as many forms to r²SCAN. HSE06 relaxed the lowest of them and further starts, with the charge +1, 0 or −1. Each charge's lowest state was then solved again, in every functional, with a free spin and a search for lower electronic states. A charge counts only if it stays at the defect. Its periodic images are removed by this study's own solution of Komsa and Pasquarello's model, with a Gaussian charge and a fitted dipole between layers of calculated permittivity, lined up at the far atoms. As a check, HSE06 relaxed each state again in a cell of twice the area, without that search. A layer's band edges are calculated apart, in the same functional on a k-mesh, and lined up by the potential at its inner atoms. They are the bulk material's, and lack a thin layer's confinement, though a monolayer's are those of the lone sheet. A crystal's have r²SCAN's shift from spin–orbit coupling, which nothing else has, and a glass's lie in the tails of its bands. No energy has vibrations or temperature.", "known_errors": "Against 10 measured levels of dangling bonds at Si and SiC under SiO₂, HSE06 was 0.58 eV off on average (28% of the gap). That failed our check, as it did no better between like cases than predicting no change. On Si its +1/0 levels were on average 0.31 eV too low (28%), and its 0/−1 levels 0.13 eV too high (12%). On SiC those of a C adatom over a second-layer C, which may not be the measured centre, were 2.01 eV too high (62%). Against 46 measured levels of main-group defects in bulk crystals, placed in the middle of such stacks' channels, HSE06 gave a value for 43, and was 0.13 eV off on average (7% of the gap). That missed our marks, but beat predicting no change between like cases. Against 24 measured levels of transition metals placed likewise, HSE06 was 0.18 eV off on average (13% of the gap). That passed our check. Against 9 measured levels in insulators, which are less surely assigned, HSE06 gave a value for 7, and was 0.54 eV off on average (8% of the insulator's calculated gap), mostly too low. That missed our marks, but beat predicting no change between like cases. Against 36 measured valence offsets at insulators, HSE06 was 0.73 eV off on average (36% of their size), mostly too low. That missed our marks, but beat predicting no change between like cases. HSE06's isotropic hyperfine couplings were a median of 22% from 9 measured ones. That missed our marks, but beat predicting no change between like cases. This stack's HSE06 barrier for holes from Si into amorphous SiO₂, as a mean over its interfaces, is 0.61 eV (14%) under the median of 4 laboratories' measurements. This stack's HSE06 barrier for holes from amorphous HfO₂ into amorphous SiO₂, as a mean over its interfaces, is 0.54 eV (53%) under the median of 2 laboratories' measurements. This stack's HSE06 barrier for electrons from the valence edge of Si into amorphous SiO₂, as a mean over its interfaces, is 0.63 eV (15%) under the median of 2 laboratories' measurements. A 4×4 k-mesh moved r²SCAN's formation energies of seven defects by up to 0.03 eV (about 1%) in a stack on Si that is 12 Å wide, and a Si vacancy's by 0.18 eV (about 5%) in one of 11 Å. The search for forms had one round unless the method says two, and it can miss a lower one, above all in a glass. After one round, a harder search put some charge over 0.1 eV lower in r²SCAN in 18 of 70 random defects, by 0.55 eV on average (19% of those formation energies) and up to 1.3. After two, a third round did so in 8 of 50 others, by 0.47 eV on average (23% of those formation energies) and up to 1.0. A state with fewer than two unpaired electrons had our DFT code's light search for lower electronic states, and its standard one lowered none of 180 such states. In 139 defects, VASP's r²SCAN levels on the same structures differed by 0.02 eV on average (0.8% of the first layer's HSE06 gap).", "notes": ["The defect may have further levels in its own layer's wider gap, since a charge whose orbital lies in the bands of Si can't be kept on it here."], "conventions": "Edges, levels and orbitals count from each functional's own valence edge of Si, where that layer comes nearest to the defect. A formation energy has the Fermi level there, and exchanges atoms with H₂ molecules. Atoms keep their numbers in the clean stack. The near atoms' places count from the defect's centre, with z across the layers. Each is at its periodic image nearest that, so a bond may cross the cell's edge. An IAO charge is an atom's charge in our DFT code's intrinsic atomic orbitals. A distortion includes any shift of whole layers against each other, which so small a cell can exaggerate.", "band_edges_eV": {"HSE06": {"Si": {"valence": 0.0, "conduction": 1.13}, "amorphous HfO₂": {"valence": -3.22, "conduction": 2.34}, "amorphous SiO₂": {"valence": -3.82, "conduction": 3.66}}, "HISS": {"Si": {"valence": 0.0, "conduction": 1.41}, "amorphous HfO₂": {"valence": -3.63, "conduction": 2.73}, "amorphous SiO₂": {"valence": -4.34, "conduction": 4.21}}, "TASK": {"Si": {"valence": 0.0, "conduction": 1.0}, "amorphous HfO₂": {"valence": -2.97, "conduction": 2.35}, "amorphous SiO₂": {"valence": -3.6, "conduction": 4.9}}, "r²SCAN": {"Si": {"valence": 0.0, "conduction": 0.76}, "amorphous HfO₂": {"valence": -2.72, "conduction": 1.73}, "amorphous SiO₂": {"valence": -3.23, "conduction": 3.13}}, "G₀W₀ from HSE06, in the bulk crystal, on HSE06's scale, with no like correction to the defect's levels": {"known_error": "G₀W₀'s edges aren't shown to be better than the hybrids'. It has no vertex terms or vibrations, its gap of Si is 1.41 eV, or 26% over the 1.12 measured at room temperature, and a start from r²SCAN made seven crystals' gaps 6 to 15% narrower.", "Si": {"valence": -0.55, "conduction": 0.86}}}, "lowest held charges as the Fermi level rises through the gap of Si": {"HSE06": ["+1", "−1"], "HISS": ["+1", "−1"], "TASK": ["+1", "−1"], "r²SCAN": ["+1", "−1"]}, "charge_transition_levels": [{"charges": "+1/−1", "eV": {"HSE06": 0.72, "HISS": 0.88, "TASK": 0.17, "r²SCAN": 0.38}, "against Si": {"in the gap": ["HSE06", "HISS", "TASK", "r²SCAN"]}, "in_HSE06": {"both_charges_can_be_the_lowest": true, "mass_weighted_distortion_angstrom_root_u": 8.3, "note": "The two charges differ in their bonds, so the distortion and any relaxation energy include that rebonding, which may have a barrier.", "from the edges of Si, eV": {"over_valence": 0.72, "under_conduction": 0.41}, "from the edges of amorphous HfO₂, eV": {"over_valence": 3.93, "under_conduction": 1.62}, "from the edges of amorphous SiO₂, eV": {"over_valence": 4.53, "under_conduction": 2.94}, "eV in a cell of twice the area": 0.7}}], "charge_states": [{"charge": "+1", "formation_energy_eV": {"HSE06": -0.1, "HISS": -0.28, "r²SCAN": 0.24}, "in_HSE06": {"net_spin_moment_mu_B": 0, "atoms": [{"atom": "H290", "bonds_angstrom": {"O157": 0.976}, "iao_charge": 0.4}], "new_bonds_angstrom": {"O157–H290": 0.98}, "largest_move_of_a_host_atom_angstrom": {"within 5 Å": 0.18, "beyond": 0.06}, "included_correction_for_periodic_images_eV": 0.0, "near_atoms_angstrom": {"H290": [0.0, 0.0, 0.0], "O157": [-0.35, 0.79, -0.44], "O194": [0.54, -1.71, 0.38], "Si203": [-0.41, 2.17, 0.55], "O113": [-0.02, 1.54, 1.98], "Si243": [-0.94, -2.46, 0.53], "O276": [-2.25, -1.51, 0.16], "Si228": [2.23, -1.59, 0.45], "Hf278": [-0.34, 0.85, -2.64], "O209": [2.54, -1.06, -1.08], "O235": [0.64, -0.97, -2.88], "O112": [2.55, -0.59, 1.69], "O145": [1.83, 1.57, -2.0], "O155": [0.57, 3.25, -0.13], "O180": [-1.94, 2.59, 0.69], "Si181": [1.96, -1.77, -2.43], "O186": [-2.47, 1.42, -2.32]}}, "change of HSE06's formation energy in a cell of twice the area, eV": 0.01, "higher_forms_without_the_electronic_search": {"r²SCAN": [{"eV_higher": 0.04, "net_spin_moment_mu_B": 0, "new_bonds_angstrom": {"O157–H290": 0.98}}, {"eV_higher": 0.41, "net_spin_moment_mu_B": 0, "new_bonds_angstrom": {"O145–H290": 0.98}, "broken_bonds_angstrom": {"O145–Hf278": 2.84}}]}}, {"charge": "−1", "formation_energy_eV": {"HSE06": 1.33, "HISS": 1.48, "r²SCAN": 0.99}, "in_HSE06": {"net_spin_moment_mu_B": 0, "atoms": [{"atom": "H290", "bonds_angstrom": {"Hf266": 1.866}, "iao_charge": -0.36}], "new_bonds_angstrom": {"Hf266–H290": 1.87}, "largest_move_of_a_host_atom_angstrom": {"within 5 Å": 0.26, "beyond": 0.14}, "localised_orbitals": [{"eV": -1.29, "spin": "both", "filling": 1.0, "share_on_the_near_atoms": 0.92, "largest_shares": {"H290": 0.67}}], "included_correction_for_periodic_images_eV": -0.02, "near_atoms_angstrom": {"O157": [-0.46, 0.76, -0.53], "O194": [0.62, -1.92, 0.41], "Si203": [-0.47, 2.01, 0.49], "O113": [-0.06, 1.44, 1.97], "Hf278": [-0.29, 0.91, -2.49], "Si243": [-0.92, -2.46, 0.49], "O276": [-2.25, -1.52, 0.18], "Si228": [2.24, -1.65, 0.42], "O209": [2.55, -1.15, -1.1], "O112": [2.55, -0.64, 1.68], "O235": [0.68, -0.95, -2.92], "O145": [1.89, 1.63, -1.95], "O155": [0.49, 3.18, -0.08], "O180": [-1.98, 2.54, 0.8], "Si181": [1.94, -1.82, -2.47], "O186": [-2.5, 1.46, -2.32], "Hf266": [1.32, 3.71, -1.83], "H290": [2.25, 5.09, -0.97]}}, "change of HSE06's formation energy in a cell of twice the area, eV": -0.01, "higher_forms_without_the_electronic_search": {"r²SCAN": [{"eV_higher": 0.03, "net_spin_moment_mu_B": 0, "new_bonds_angstrom": {"Si198–H290": 1.45}, "broken_bonds_angstrom": {"O145–Si198": 2.47}}, {"eV_higher": 0.24, "net_spin_moment_mu_B": 0, "new_bonds_angstrom": {"Si243–H290": 1.48}}, {"eV_higher": 1.0, "net_spin_moment_mu_B": 0, "new_bonds_angstrom": {"Hf126–O267": 2.53, "Si228–H290": 1.48}}, {"eV_higher": 1.51, "net_spin_moment_mu_B": 0, "new_bonds_angstrom": {"Si181–H290": 1.79, "Hf278–H290": 1.98}}, {"eV_higher": 2.11, "net_spin_moment_mu_B": 0, "new_bonds_angstrom": {"Hf266–H290": 1.86, "Hf278–H290": 1.94}, "broken_bonds_angstrom": {"O192–Hf266": 2.98}}]}}], "charges_tried_and_not_held": {"HSE06": {"0": "a hole lay in the stack's own filled states, wholly or in part"}, "r²SCAN": {"0": "a hole lay in the stack's own filled states, wholly or in part"}}, "agreement_of_the_functionals": {"formation_energies_of_one_sign": "1 of 2"}, "run_times": ["r²SCAN relaxation in our DFT code, 19 runs (289 to 290 atoms): 156 to 2,486 s each on 16 vCPUs (AMD EPYC, Intel Xeon, Intel Xeon 6975P-C).", "search of the defect's forms with the learned potential PET-MAD, 2 runs (290 atoms): 560 to 631 s each on 16 vCPUs (AMD EPYC, Intel Xeon).", "r²SCAN single point with a search for lower states in our DFT code, 3 runs (289 to 290 atoms): 184 to 269 s each on 32 vCPUs (AMD EPYC).", "r²SCAN rough single points on the proposed forms in our DFT code, 7 runs (290 atoms): 52 to 322 s each on 16 vCPUs (AMD EPYC).", "relaxations with a learned potential, and not DFT, 4 runs (290 atoms): 9 to 11 s each on one shared H100.", "HSE06 relaxation in our DFT code, 5 runs (289 to 290 atoms): 481 to 885 s each on 32 vCPUs (AMD EPYC, AMD EPYC 9755).", "HSE06 single point with a search for lower states in our DFT code, 3 runs (289 to 290 atoms): 73 to 74 s each on one H100.", "HISS single point with a search for lower states in our DFT code, 2 runs (290 atoms): 98 to 113 s each on one H100.", "HISS single point with a search for lower states in our DFT code (289 atoms): 100 s on one H200.", "TASK single point with a search for lower states in our DFT code, 2 runs (290 atoms): 21 to 25 s each on one H100.", "TASK single point with a search for lower states in our DFT code (289 atoms): 215 s on 32 vCPUs (AMD EPYC).", "HSE06 relaxation in our DFT code (578 atoms): 81 s on one H200.", "HSE06 relaxation in our DFT code, 2 runs (579 atoms): 69 to 75 s each on one H100."]}